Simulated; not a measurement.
{"formula": "Bi5Fe2O12", "space_group": "C2/m", "property": "a calculation that gave no result", "of": {"calculation": "the electrons' response", "settings": {"functional": "hse06"}}, "method": {"name": "the electrons' response in HSE06, for the crystal as relaxed in r²SCAN+U (U = 2.5 eV on Fe)", "program": "dft"}, "notes": ["The remaining notes are on the crystal's structure and ground state.", "The ground state's band edges weren't searched for again with spin–orbit coupling, so its gap with that may be too wide. The ground state's two gaps alone don't show whether spin–orbit coupling has inverted the bands.", "In our tests on oxides, the gap in r²SCAN with a U missed measured ones by 0.5 eV on average, and was about as often too wide as too narrow.", "r²SCAN+U can choose the wrong magnetic order, or give one to a crystal that really has none."], "caution": "The crystal's structure or ground state is in some doubt; see the notes after the results.", "structure": {"cell": {"a": 12.532, "b": 6.088, "c": 7.127, "beta": 107.95}, "sites": [["Bi", "2a", 0, 0, 0], ["Bi", "4i", 0.3166, 0, 0.6623], ["Bi", "4i", 0.3124, 0, 0.1508], ["Fe", "4h", 0, 0.2348, 0.5], ["O", "4i", -0.0008, 0, 0.3053], ["O", "4i", 0.5007, 0, 0.6867], ["O", "8j", 0.1325, 0.235, 0.0721], ["O", "8j", 0.1665, 0.2698, 0.5896]], "relaxed_in": "r²SCAN+U (U = 2.5 eV on Fe)", "starting_structure": "a calculated one from the Alexandria database"}, "ground_state": {"method": "r²SCAN+U", "program": "dft", "energy_above_hull_meV_per_atom": 55, "magnetic_order": "antiferromagnetic"}, "notes_on_the_results": {"notes": ["It was stopped before it finished.", "The remaining notes are on the crystal's structure and ground state.", "In its magnetic order, a distortion shifts atoms by up to 0.06 Å, which is averaged out in the structure that is given."]}, "run_times": {"this_calculation": ["HSE06 single point, unfinished (76 atoms, 12 k-points, spin-polarised): 7.5 h on 16 vCPUs (AMD EPYC)."]}}